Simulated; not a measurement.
{"material": "amorphous SiO₂/largely crystalline HfO₂ with an oxide layer of La", "family": "dipole layers between amorphous silica and largely crystalline hafnia", "design": {"dopant": "La", "codopant": null, "share": 50}, "added_cations_1e14_per_cm2": {"La": 7.26}, "method": "Learned potentials made this structure. NEP89 quenched the two films, and PET-MAD relaxed them, and then, with every mass set to 25 u, melted the middle of the stack at 5000 K, held it at 3200 K for 4.5 ps, cooled it to 1400 K in 9 ps and then to 100 K, and relaxed it. r²SCAN at 500 eV (PAW, Γ point, dipole correction) then relaxed it for up to 12 steps, towards 0.12 eV/Å. Atoms tagged 0 stayed where the potentials put them, and those tagged 2 moved as one body. The undoped stacks' and crystalline oxides' values were calculated beforehand in the DFT code, with the same PAW files. A threshold shift is the vacuum step of a blank, which is the same stack with a layer of HfO₂, less this stack's.", "check_against_measurements": "This method missed its check: for six elements, differences between mean shifts were 0.32 V off, where 0.25 was allowed and predicting no change gives 0.44. That supports a large change's direction, and not its size. The other quantities are unchecked.", "limits": "There is no silicon channel, gate metal or fixed charge, and the layer was put at the interface by hand. The potentials have no explicit long-range electrostatics. PET-MAD's energies favour large dipoles more than r²SCAN's do, so it probably exaggerates differences between layers. The slab's free faces can set its gap. The melt's height is fixed by an assumed volume for each oxide, which the added thickness mostly repeats.", "note": "This is one small glass. Its step scatters from glass to glass by 0.6 to 1.2 V, depending on the layer, so only the mean of many is a prediction. A state's shares are as the DFT code divides it among the atoms, and another division would give other shares.", "zero_of_the_shifts": "The blank only adds HfO₂ to HfO₂, which should shift nothing, yet its vacuum step lies 0.26 ± 0.05 V from that of the stack with no layer, for an unknown cause. So the zero of these shifts is unsure by about that much, and those from the blank were mostly more negative than the measured ones.", "threshold_shift_of_all_cells_V": {"mean": -0.573, "standard_error": 0.06, "cells": 127, "mean_from_the_stack_with_no_layer": -0.309}, "r2SCAN": {"vacuum_step_hafnia_less_silica_eV": -0.147, "slab_gap_eV": 3.576, "highest_filled_state_shares": {"Si": 0.0, "O": 0.95, "Hf": 0.05, "La": 0.0}, "lowest_empty_state_shares": {"Si": 0.0, "O": 0.44, "Hf": 0.56, "La": 0.0}, "threshold_shift_V": -1.014, "largest_force_left_eV_per_angstrom": 0.063, "dopants": {"La": {"effective_coordination_number": 5.66, "oxygen_bond_angstrom": 2.461, "share_of_its_oxygens_on_Si": 0.37, "share_of_its_oxygens_on_Hf": 0.63}}, "Si_O_Si_bridges": 44, "oxygens_on_one_Si": 8, "O_O_bonds": 0}, "structure_from_the_learned_potentials": {"cell_angstrom": [10.5, 10.5, 30.0], "elements": "Si Si O O Si O Si O Si Si O O O O O O Si O O Si O O Si O O O O O Si O O O O Si O O Si Si O O Si O Si Si O O Si Si O O O O O O Si O O O O O O O Si O O Si O Si Si O O Si O O O O O O Hf O Hf O O O Hf O O O O O O O Hf O O Hf O O O Hf O Hf Hf Hf Hf O Hf O Hf Hf O Hf O O O O O Hf O O Hf Hf O O Hf Hf O O O O O O O O O Hf Hf O O O Hf O Hf Hf O O La O La La O O O O O O La La O La O O La La", "tags": "01010000111000011101111001001111111001100001110001010110001110011110111022211112211121111122122211112122122121122121211221212111121112221121111211111111111111111111", "positions_angstrom": [[4.026, 0.804, 6.292], [7.688, 2.949, 12.58], [7.85, 9.579, 5.446], [7.72, 6.322, 10.509], [6.425, 9.243, 6.203], [7.815, 1.216, 8.659], [9.622, 6.257, 6.121], [5.628, 2.714, 8.939], [5.011, 7.701, 11.064], [2.584, 2.732, 11.0], [4.555, 2.692, 18.932], [0.784, 2.546, 5.601], [5.471, 4.987, 5.652], [0.204, 5.222, 5.42], [9.85, 6.064, 7.739], [5.671, 7.605, 9.587], [6.714, 1.855, 9.79], [1.858, 9.896, 9.671], [6.724, 6.075, 7.713], [6.563, 6.288, 9.306], [10.318, 4.791, 10.014], [3.536, 3.873, 10.344], [0.451, 4.764, 11.531], [9.876, 7.841, 5.774], [8.093, 5.905, 5.611], [1.927, 10.031, 12.526], [2.8, 4.302, 5.54], [1.184, 4.244, 7.613], [7.183, 6.044, 12.053], [5.719, 0.849, 10.626], [1.622, 6.401, 9.047], [2.258, 1.833, 9.669], [0.231, 10.18, 18.296], [4.686, 3.985, 9.22], [5.688, 5.053, 9.839], [3.598, 0.368, 7.825], [8.024, 10.09, 8.569], [8.393, 8.236, 13.888], [5.427, 9.074, 11.721], [4.524, 2.376, 6.136], [1.084, 0.961, 5.904], [5.212, 10.276, 5.819], [9.383, 9.387, 6.015], [8.75, 9.903, 11.478], [10.1, 5.304, 12.728], [3.136, 2.228, 12.406], [1.238, 4.073, 6.001], [2.177, 0.593, 8.614], [4.113, 4.438, 7.792], [5.078, 0.401, 13.407], [6.049, 7.687, 5.805], [0.914, 8.086, 11.082], [2.629, 0.649, 5.423], [7.552, 0.197, 12.248], [5.892, 0.07, 12.055], [6.734, 9.429, 7.805], [9.28, 9.691, 7.62], [1.032, 0.646, 7.492], [7.544, 2.617, 10.948], [1.79, 5.751, 11.571], [10.24, 0.077, 11.254], [10.432, 10.447, 5.322], [4.257, 4.004, 6.235], [7.824, 6.775, 13.382], [5.616, 6.557, 12.067], [1.971, 6.966, 10.508], [9.162, 2.622, 13.121], [0.467, 5.274, 8.633], [1.18, 9.716, 11.138], [8.207, 9.447, 10.031], [3.423, 7.557, 10.84], [6.55, 6.152, 6.118], [5.54, 9.716, 23.866], [8.006, 8.297, 22.523], [2.99, 9.84, 23.979], [0.232, 7.654, 17.566], [5.809, 7.894, 17.975], [0.27, 1.125, 21.908], [0.416, 2.559, 16.729], [0.013, 9.868, 24.022], [9.842, 1.293, 23.669], [6.677, 4.756, 18.183], [0.291, 8.156, 21.97], [4.545, 0.006, 18.961], [9.608, 4.631, 23.536], [2.729, 8.218, 18.542], [1.615, 2.979, 20.278], [1.239, 6.428, 20.103], [7.802, 6.394, 16.133], [0.296, 4.682, 21.883], [3.101, 6.497, 23.907], [8.03, 4.445, 22.352], [5.78, 1.398, 19.907], [0.605, 2.956, 23.816], [8.474, 6.323, 23.997], [6.761, 9.901, 22.296], [4.758, 10.16, 16.18], [3.798, 8.122, 14.283], [5.417, 4.836, 21.905], [0.756, 8.333, 19.395], [5.569, 1.241, 22.06], [4.514, 8.225, 19.396], [4.245, 8.179, 23.417], [1.934, 2.952, 22.29], [3.995, 1.304, 17.369], [2.757, 8.206, 22.003], [1.646, 9.903, 22.373], [9.036, 3.315, 16.726], [4.296, 0.993, 23.67], [1.06, 1.17, 19.591], [8.416, 9.659, 17.063], [9.667, 7.972, 23.574], [0.414, 6.383, 23.878], [5.262, 8.514, 21.547], [2.835, 4.744, 22.062], [7.168, 1.374, 18.211], [5.822, 1.683, 24.678], [5.522, 4.809, 19.83], [6.616, 2.442, 13.692], [8.692, 2.903, 24.378], [6.971, 6.271, 22.479], [0.505, 4.624, 19.756], [8.08, 0.813, 22.948], [4.191, 5.354, 15.636], [4.364, 4.88, 23.571], [3.566, 10.091, 14.609], [9.064, 8.698, 12.468], [6.865, 3.078, 20.254], [1.996, 1.623, 17.879], [3.521, 2.957, 23.74], [1.677, 9.936, 20.349], [6.808, 6.339, 20.428], [1.081, 4.292, 17.858], [5.593, 6.709, 23.854], [2.775, 1.088, 22.148], [1.728, 6.407, 22.309], [7.989, 3.314, 18.502], [7.154, 10.356, 20.325], [6.053, 4.236, 24.358], [4.153, 6.16, 19.371], [10.465, 9.351, 16.362], [9.706, 1.855, 19.091], [8.641, 10.437, 18.856], [6.882, 2.75, 23.438], [0.827, 3.379, 15.05], [1.687, 9.379, 15.32], [2.475, 6.094, 17.154], [2.967, 1.479, 15.313], [4.398, 3.244, 14.408], [0.743, 1.642, 13.549], [1.092, 3.261, 11.54], [9.722, 8.146, 14.809], [10.283, 0.864, 15.736], [7.181, 9.044, 14.526], [9.145, 4.809, 19.286], [1.115, 6.134, 15.319], [1.6, 7.499, 13.724], [8.014, 6.927, 18.385], [7.289, 4.542, 12.558], [5.68, 7.211, 15.615], [5.342, 2.277, 16.231], [9.217, 8.637, 19.663], [9.464, 5.162, 14.992], [6.986, 0.75, 15.564]]}, "structure_after_r2SCAN": {"cell_angstrom": [10.5, 10.5, 30.0], "elements": "Si Si O O Si O Si O Si Si O O O O O O Si O O Si O O Si O O O O O Si O O O O Si O O Si Si O O Si O Si Si O O Si Si O O O O O O Si O O O O O O O Si O O Si O Si Si O O Si O O O O O O Hf O Hf O O O Hf O O O O O O O Hf O O Hf O O O Hf O Hf Hf Hf Hf O Hf O Hf Hf O Hf O O O O O Hf O O Hf Hf O O Hf Hf O O O O O O O O O Hf Hf O O O Hf O Hf Hf O O La O La La O O O O O O La La O La O O La La", "tags": "01010000111000011101111001001111111001100001110001010110001110011110111022211112211121111122122211112122122121122121211221212111121112221121111211111111111111111111", "positions_angstrom": [[4.026, 0.804, 6.292], [7.689, 2.893, 12.519], [7.85, 9.579, 5.446], [7.713, 6.27, 10.459], [6.425, 9.243, 6.203], [7.815, 1.216, 8.659], [9.622, 6.257, 6.121], [5.628, 2.714, 8.939], [5.006, 7.693, 11.019], [2.58, 2.684, 10.959], [4.511, 2.243, 18.802], [0.784, 2.546, 5.601], [5.471, 4.987, 5.652], [0.204, 5.222, 5.42], [9.85, 6.064, 7.739], [5.651, 7.59, 9.533], [6.725, 1.85, 9.775], [1.884, 9.891, 9.665], [6.724, 6.075, 7.713], [6.545, 6.278, 9.286], [10.314, 4.758, 9.988], [3.549, 3.829, 10.351], [0.479, 4.723, 11.482], [9.876, 7.841, 5.774], [8.093, 5.905, 5.611], [1.978, 9.881, 12.489], [2.8, 4.302, 5.54], [1.184, 4.244, 7.613], [7.106, 5.933, 11.96], [5.75, 0.856, 10.638], [1.646, 6.382, 8.976], [2.212, 1.867, 9.598], [0.198, 9.682, 18.128], [4.679, 3.972, 9.218], [5.664, 5.051, 9.824], [3.598, 0.368, 7.825], [8.024, 10.09, 8.569], [8.42, 7.999, 13.763], [5.526, 9.04, 11.636], [4.524, 2.376, 6.136], [1.084, 0.961, 5.904], [5.212, 10.276, 5.819], [9.383, 9.387, 6.015], [8.773, 9.804, 11.454], [10.166, 5.331, 12.668], [3.111, 2.048, 12.308], [1.238, 4.073, 6.001], [2.177, 0.593, 8.614], [4.113, 4.438, 7.792], [5.085, 0.282, 13.368], [6.049, 7.687, 5.805], [0.898, 8.002, 10.989], [2.629, 0.649, 5.423], [7.613, 0.131, 12.238], [5.947, 0.03, 12.037], [6.734, 9.429, 7.805], [9.28, 9.691, 7.62], [1.032, 0.646, 7.492], [7.64, 2.557, 10.892], [1.85, 5.674, 11.453], [10.27, -0.02, 11.258], [10.432, 10.447, 5.322], [4.257, 4.004, 6.235], [7.806, 6.583, 13.265], [5.572, 6.514, 11.992], [2.002, 6.931, 10.434], [9.177, 2.735, 13.091], [0.467, 5.274, 8.633], [1.206, 9.608, 11.112], [8.215, 9.407, 10.002], [3.418, 7.585, 10.77], [6.55, 6.152, 6.118], [5.526, 9.14, 23.621], [7.991, 7.72, 22.278], [2.976, 9.263, 23.734], [0.158, 7.166, 17.367], [5.75, 7.459, 17.778], [0.251, 0.563, 21.651], [0.363, 2.087, 16.591], [-0.001, 9.291, 23.777], [9.827, 0.717, 23.424], [6.619, 4.224, 17.968], [0.27, 7.567, 21.714], [4.459, -0.468, 18.765], [9.594, 4.054, 23.291], [2.676, 7.712, 18.316], [1.579, 2.44, 20.051], [1.223, 5.874, 19.85], [7.729, 5.995, 15.948], [0.281, 4.125, 21.649], [3.087, 5.921, 23.662], [8.015, 3.869, 22.107], [5.749, 0.871, 19.691], [0.591, 2.38, 23.57], [8.46, 5.746, 23.752], [6.747, 9.325, 22.051], [4.703, 9.769, 15.989], [3.826, 7.869, 13.969], [5.397, 4.249, 21.664], [0.69, 7.79, 19.202], [5.555, 0.664, 21.815], [4.453, 7.754, 19.194], [4.23, 7.603, 23.172], [1.92, 2.376, 22.045], [3.93, 0.852, 17.166], [2.743, 7.63, 21.758], [1.632, 9.326, 22.128], [8.952, 2.787, 16.522], [4.282, 0.417, 23.425], [1.022, 0.624, 19.41], [8.426, 9.24, 16.859], [9.653, 7.396, 23.329], [0.4, 5.806, 23.633], [5.226, 7.98, 21.296], [2.821, 4.168, 21.817], [7.117, 0.873, 17.999], [5.808, 1.107, 24.432], [5.437, 4.245, 19.59], [6.648, 2.267, 13.581], [8.678, 2.326, 24.133], [6.956, 5.695, 22.234], [0.457, 4.087, 19.546], [8.066, 0.236, 22.703], [4.193, 5.079, 15.453], [4.35, 4.304, 23.326], [3.513, 9.786, 14.402], [9.074, 8.548, 12.373], [6.846, 2.534, 20.056], [1.941, 1.115, 17.699], [3.507, 2.381, 23.495], [1.662, 9.373, 20.123], [6.773, 5.778, 20.21], [1.052, 3.793, 17.664], [5.579, 6.133, 23.608], [2.76, 0.512, 21.903], [1.714, 5.83, 22.063], [7.949, 2.824, 18.322], [7.099, 9.813, 20.085], [6.039, 3.659, 24.112], [4.134, 5.673, 19.166], [10.473, 8.924, 16.208], [9.679, 1.366, 18.87], [8.604, 9.95, 18.658], [6.868, 2.174, 23.193], [0.816, 3.022, 14.982], [1.726, 8.976, 15.228], [2.464, 5.623, 17.03], [2.912, 1.141, 15.18], [4.414, 2.96, 14.328], [0.729, 1.452, 13.414], [1.108, 3.226, 11.521], [9.738, 7.772, 14.659], [10.269, 0.44, 15.488], [7.224, 8.836, 14.388], [9.112, 4.321, 19.048], [1.133, 5.74, 15.168], [1.588, 7.154, 13.629], [7.938, 6.428, 18.206], [7.098, 4.422, 12.441], [5.65, 6.968, 15.399], [5.299, 1.911, 16.13], [9.177, 8.151, 19.465], [9.458, 4.811, 14.892], [7.027, 0.485, 15.458]]}, "run_times": ["melt and quench of 2 cells with the learned potential PET-MAD, 64 runs (164 atoms): 2,375 to 5,383 s each on 4 vCPUs (AMD EPYC, Intel Xeon).", "r²SCAN relaxation, 128 runs (164 atoms): 133 to 978 s each on 16 vCPUs (AMD EPYC, Intel Xeon).", "HSE06 single point, 4 runs (164 atoms): 462 to 799 s each on 16 vCPUs (AMD EPYC, Intel Xeon)."]}